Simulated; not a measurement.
{"formula": "MnGeP2", "space_group": "I-42d", "property": "relaxed structure and ground state", "method": {"name": "SCAN", "program": "VASP 6.6.1", "in_general": "The crystal is relaxed with density functional theory in VASP, a plane-wave PAW code, using SCAN, a meta-GGA functional, with spin. DFT starts from a learned potential's guess (PET-MAD or PET-OMat) where that lies near the starting structure, and from the starting structure too where the guess goes far. A few collinear magnetic orders are tried wherever a moment survives, and the relaxation keeps the starting symmetry unless such an order lowers it. All this is at 0 K, for perfectly ordered crystals, without zero-point energy, spin–orbit coupling, a Hubbard U or long-range dispersion forces. VASP gives the energies, forces and stresses, and our own optimiser moves the atoms and the cell, with the stress corrected for the finite cutoff."}, "values": {"volume_Å3_per_atom": 20.43, "density_g_per_cm3": 3.85, "formation_energy_eV_per_atom": -0.227, "band_gap_eV": 1.06, "least_direct_gap_eV": 1.4, "magnetic_order": "antiferromagnetic", "net_spin_moment_μB_per_formula_unit": 0.0, "largest_atomic_spin_moment_μB": 3.87}, "structure": {"cell": {"a": 5.551, "c": 10.608}, "sites": [["Mn", "4a", 0, 0, 0], ["Ge", "4b", 0, 0, 0.5], ["P", "8d", 0.2607, 0.25, 0.125]], "relaxed_in": "SCAN", "starting_structure": "a calculated one from the Alexandria database", "before_relaxation": {"space_group": "I-42d", "cell": {"a": 5.5, "c": 10.689}, "sites": [["Mn", "4a", 0, 0, 0], ["Ge", "4b", 0, 0, 0.5], ["P", "8d", 0.2387, 0.25, 0.125]]}}, "notes_on_the_results": {"notes": ["Relaxed MnGeP₂: space group I-42d, 8 atoms in the primitive cell, 20.43 Å³ per atom, 3.85 g/cm³", "Neighbours: Mn has 4 P at 2.40 Å [MnP₄ tetrahedron]. Ge has 4 P at 2.33 Å [GeP₄ tetrahedron]. P has 2 Ge at 2.33 Å and 2 Mn at 2.40 Å. The shortest Mn–Mn distance is 3.84 Å, Mn–Ge 3.84 Å and Ge–Ge 3.84 Å.", "Formation energy: −0.227 eV per atom, from antiferromagnetic δ-Mn (space group Im-3m, not its usual form), Ge (space group Fd-3m) and black P (space group Cmce; measured enthalpies usually start from red P or else from white P, which lies higher).", "Magnetism: antiferromagnetic, with no net moment. Spins are opposed in all of the Mn–Mn pairs at 3.84 Å and in none at 5.55 Å. The spins form alternating (001) layers, 2.7 Å apart. The moments within atomic spheres, whose radii are about 0.4 of each atom's shortest bond and so grow with it, are Mn ±3.87 μB.", "This is the lowest state found from six collinear starts. On the structure relaxed from parallel spins, rougher runs with fewer k-points give the states these energies in meV per Mn, by the share of Mn–Mn pairs that are opposed: this order (all at 3.88 Å and none at 5.60 Å), −186; 3/4 at 3.88 Å and half at 5.60 Å, −152; half at 3.88 Å and none at 5.60 Å, −105; half at 3.88 Å and all at 5.60 Å, −104; parallel, 0. With each relaxed and with the full k-points, this state lies 202 meV per Mn below parallel spins. The list leaves out further states, from −77 up. In the list, the state at 0 is a metal.", "Band gap (SCAN): 1.06 eV, indirect, from Γ to the zone-boundary point k = (0, 0, 1). The least direct gap is 1.40 eV, at a point near k = (0.15, 0.03, 1). Here k is in the reciprocal axes of the conventional cell."]}, "run_times": {"this_calculation": ["The learned potential PET-OMat, first guess at the structure, which DFT may not use (8 atoms): 13 s on 4 vCPUs (AMD EPYC).", "VASP, SCAN single point, 4 runs (8 atoms, spin-polarised, light settings): from 2.8 min (32 k-points) to 7.0 min (128 k-points) on 4 vCPUs (AMD EPYC), summing to 22 min.", "VASP, SCAN single point, 6 runs (spin-polarised): from 4.0 min (8 atoms, 147 k-points) to 9.2 min (16 atoms, 64 k-points, light settings) on 16 vCPUs, summing to 39 min.", "The learned potential PET-OMat, finite-difference Hessian to precondition DFT's relaxation, 2 runs (8 atoms): 10 to 12 s each on 4 vCPUs (AMD EPYC).", "VASP, SCAN relaxation, 2 runs (8 atoms, spin-polarised): 9.3 min (32 k-points, 3 steps) and 19 min (147 k-points, 5 steps) on 16 vCPUs (AMD EPYC).", "VASP, SCAN single point with band energies (8 atoms, 147 k-points, bands at 163 k-points, spin-polarised): 23 min on 16 vCPUs (AMD EPYC).", "Together these used 26 vCPU-hours."]}}